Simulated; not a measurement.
{"formula": "Zn4O(AsO4)2", "space_group": "P2_1/c", "property": "point defect", "of": {"defect": "Mo on As's site", "site": ["As", "4e", 0.3431, 0.5048, 0.7348]}, "method": {"name": "DD-RSH-CAM supercell at one k-point, with the atoms held where r²SCAN left them after a search in PBEsol, and corrected for its size", "program": "VASP 6.6.1, with our DFT code for the band gap and the permittivities, and pydefect 0.10.1 for the correction", "known_error": "Seventeen donors' levels were 0.19 eV from measured ones on average, but the six deeper than 0.1 eV were 0.4 off and the worst 1.7."}, "notes": ["Charges from +1 to −1 were calculated, in a supercell of 120 atoms whose images lie 10.4 Å apart. There, at one mean-value k-point, away from Γ, VASP relaxed twelve defect structures with PBEsol, and then, with r²SCAN, the best at each charge that the defect held. A relaxation stops, often at its first step in the second functional, once it is predicted to gain under 4 meV more in the first or 8 meV in the second, and that gain is counted. One that runs out of steps may have up to 50 meV left. The size correction (after Kumagai and Oba) uses a static permittivity of 8.8 to 14.5 by axis. Of two sites it is on the one that is lowest at a charge of +1, by 0.04 eV in PBEsol. Its other charges were started only there, and on another site its levels may differ.", "VASP then ran DD-RSH-CAM on four of the defect's structures and on the perfect cell, with the atoms held. Those are the states that were stable in r²SCAN or might become so, with any other spin that lay lowest in PBEsol but that neither of the two could hold, and the hybrid hasn't tested any other charge. The valence-band top is the perfect cell's highest level, moved by r²SCAN's step from its k-point to the true top, and the gap of 5.7 eV is DD-RSH-CAM's by our DFT code. DD-RSH-CAM's share of exact exchange falls from 100% at short range to 28% at long range, which is the inverse of the crystal's electronic permittivity, and is half way between at 0.3 Å.", "Only the nearest neighbours are listed, so longer bonds may be left out.", "In our tests on nine oxides of Zn, Cd or main-group metals, DD-RSH-CAM's gap was always wider than the measured one, by 0.7 eV on average. So this gap may be too wide, and levels may lie nearer one edge or both than is given.", "The remaining notes are on the crystal's structure and ground state.", "The gap of an oxide of Zn, Cd, In or tetravalent Sn in r²SCAN is often half the real one."], "caution": "Some of these results are doubtful; see the notes after them.", "structure": {"cell": {"a": 9.798, "b": 8.184, "c": 10.41, "beta": 120.9}, "sites": [["Zn", "4e", 0.0162, 0.1927, 0.0059], ["Zn", "4e", 0.295, 0.7428, 0.9578], ["Zn", "4e", 0.3457, 0.1816, 0.5226], ["Zn", "4e", 0.3986, 0.0207, 0.8453], ["As", "4e", 0.0013, 0.5166, 0.2146], ["As", "4e", 0.3431, 0.5048, 0.7348], ["O", "4e", 0.022, 0.0001, 0.1363], ["O", "4e", 0.055, 0.6572, 0.8867], ["O", "4e", 0.1053, 0.1709, 0.4043], ["O", "4e", 0.1931, 0.5725, 0.2838], ["O", "4e", 0.2604, 0.6631, 0.6154], ["O", "4e", 0.278, 0.1799, 0.1547], ["O", "4e", 0.3246, 0.5244, 0.8869], ["O", "4e", 0.4545, 0.0147, 0.6927], ["O", "4e", 0.4947, 0.1742, 0.0087]], "relaxed_in": "r²SCAN", "starting_structure": "a measured one from the Crystallography Open Database"}, "values": {"host_band_gap_eV": 5.72, "stable_charges": [1, 0], "further_charges_may_be_stable": true, "transition_levels": [{"charges": "+1/0", "above_valence_band_eV": 4.22, "below_conduction_band_eV": 1.5}]}, "ground_state": {"method": "r²SCAN", "program": "our DFT code", "energy_above_hull_meV_per_atom": 0, "magnetic_order": "none"}, "notes_on_the_results": {"notes": ["As the Fermi level rises through the gap, the defect's charge goes from +1 to 0. (+1/0) lies 4.22 eV above the valence-band top and 1.50 eV below the conduction-band bottom. No negative state was found to be stable in the gap (but no starting structure put a second electron into the first one's distortion).", "Counting from the valence-band top, the study from r²SCAN's energies, in HSE06's gap of 3.8 eV, has (+1/0) at 3.00 eV. That puts (+1/0) 0.80 eV below HSE06's conduction-band bottom. That study's energy at a charge of 0 isn't plain r²SCAN's, whose self-interaction tends to spread a carrier. The trapped electron's energy is taken from its orbital, as calculated in the same structure without that carrier.", "At a charge of +1, it has 4 O at 1.76 to 1.82 Å, where As had 4 O at 1.68 to 1.72 Å. At a charge of 0, with one unpaired electron and 83% of the atoms' spin on one Mo, it has 4 O at 1.77 to 1.91 Å, where As had 4 O at 1.68 to 1.72 Å.", "At a charge of −1, DD-RSH-CAM leaves a force of 2.1 eV/Å, net of any in the perfect cell, on an atom of a localised state that misses being stable by 0.43 eV, so that state might gain up to some tenths of an eV by relaxing. With self-interaction taken out, the study in r²SCAN traps an electron 0.80 eV from the conduction-band bottom, at a charge of 0. Methods can differ by half an eV or more on such a carrier, even on one structure.", "Where Mo has a partly filled d or f shell, its levels are less sure, since its structures and spins come from semilocal functionals, and a hybrid too can misplace such a shell. At a charge of −1 the extra electrons spread widely from each of the search's usual starting structures that settled in PBEsol, whose conduction band lies too low. So four distorted starting structures were relaxed again at a k-point where that band lies 0.78 eV higher. The lowest structure that kept those electrons localised was relaxed in r²SCAN at the usual k-point, and kept them there too.", "Another form of this crystal is 1 meV per atom lower, so this one may be unstable to a distortion that this supercell can't hold."]}, "run_times": {"this_property": ["Our DFT code, r²SCAN DFPT permittivity and Born charges with their ground state (60 atoms, 24 k-points, further k-points of its own for the field's response): 3.0 min on 16 vCPUs (AMD EPYC).", "Our DFT code, RPA@r²SCAN dielectric matrix at one q-point with its ground state (60 atoms, 1 k-point, 2,988 empty bands, 100 eV screening cutoff): 3.4 min on 16 vCPUs (AMD EPYC).", "Our DFT code, DD-RSH-CAM single point (60 atoms, 20 k-points): 15 min on 32 vCPUs (AMD EPYC).", "Our DFT code, DD-RSH-CAM's screened stand-in single point with band energies (60 atoms, 20 k-points, bands at 1 k-point): 58 min on 32 vCPUs (AMD EPYC).", "Our DFT code, r²SCAN single point (60 atoms, 16 k-points): 12 s on 16 vCPUs (AMD EPYC).", "Our DFT code, HSE06 single point with band energies (60 atoms, 20 k-points, bands at 1 k-point): 49 min on 32 vCPUs (AMD EPYC).", "Our DFT code, r²SCAN single point with band energies (60 atoms, 36 k-points, bands at 4 k-points): 19 s on 16 vCPUs (AMD EPYC).", "Our DFT code, r²SCAN DFPT Γ-point phonons, permittivity and Born charges with their ground state (60 atoms, 24 k-points, further k-points of its own for the field's response): 12 min on 16 vCPUs (AMD EPYC).", "pydefect, finite-size charge corrections, 17 runs: 2 to 4 s each on 4 vCPUs (AMD EPYC), summing to 48 s.", "Its runs, timed or not, include those on the perfect crystal, and the semilocal search for the defect's structures."]}}